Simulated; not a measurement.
{"formula": "Sr2ZnAs2", "space_group": "Cmc2_1", "property": "band gap", "method": {"name": "HSE06, without phonons or spin–orbit coupling, but for the values that name the coupling", "program": "dft", "known_error": "In our tests on 150 semiconductors to which it gave 1 to 4 eV, HSE06 missed the measured gap by 0.3 eV on average, and was up to about 1 eV too narrow in ionic ones."}, "values": {"band_gap_eV": 1.18, "gap_type": "direct", "valence_top_at": "Γ", "conduction_bottom_at": "Γ", "least_direct_gap_eV": 1.18, "band_gap_with_spin_orbit_eV": 1.14}, "structure": {"cell": {"a": 4.323, "b": 16.443, "c": 7.539}, "sites": [["Sr", "4a", 0, 0.0326, 0], ["Sr", "4a", 0, 0.2065, 0.3288], ["Zn", "4a", 0, 0.4075, 0.1462], ["As", "4a", 0, 0.1659, 0.7259], ["As", "4a", 0, 0.4372, 0.7949]], "relaxed_in": "r²SCAN+rVV10", "starting_structure": "a calculated one from the Open Quantum Materials Database"}, "ground_state": {"method": "r²SCAN+rVV10", "program": "dft", "energy_above_hull_meV_per_atom": 5, "band_gap_eV": 0.86, "magnetic_order": "none"}, "notes_on_the_results": {"notes": ["The gap with spin–orbit coupling is HSE06's, less the 0.04 eV that the coupling takes from the gap in r²SCAN on this structure.", "The remaining notes are on the crystal's structure and ground state.", "The crystal lies 5 meV per atom above another structure of this formula, one built by analogy with a form of Ba₂ZnAs₂, in space group Ibam."]}, "run_times": {"this_property": ["HSE06 single point with band energies (10 atoms, 80 k-points, bands at 1 k-point): 30 s on 16 vCPUs (AMD EPYC).", "r²SCAN single point, 2 runs (10 atoms): 11 s (40 k-points) and 16 s (160 k-points) on 4 vCPUs (AMD EPYC).", "r²SCAN single point with band energies (10 atoms, 80 k-points, bands at 130 k-points): 14 s on 16 vCPUs (AMD EPYC).", "r²SCAN single point with band energies (10 atoms, 80 k-points, bands at 5 k-points): 16 s on 4 vCPUs (AMD EPYC).", "r²SCAN+SOC single point with band energies (10 atoms, 60 k-points, with a search for the band edges over many further k-points): 38 s on 16 vCPUs (AMD EPYC).", "Together these used 25 vCPU-minutes.", "Of these, the runs added for a study of the band edges with spin–orbit coupling (methods run: r²SCAN, r²SCAN+SOC) used 17 vCPU-minutes.", "A calculation may also rest on runs that weren't added for it."]}}